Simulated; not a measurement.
{"formula": "SrTaO2N", "space_group": "I4/mcm", "property": "lattice thermal conductivity", "of": {"temperature_K": 300}, "method": {"name": "harmonic phonons by finite displacements in r²SCAN", "program": "Our DFT code for the forces and phonopy 4.13 for the interpolation, with our own scripts for the force constants and sums", "known_error": "In our tests of r²SCAN, 11 of 136 crystals with a measured structure had an imaginary mode, and in 7 crystals whose lowest mode was at 20i to 73i cm⁻¹, VASP's lay within 9 cm⁻¹ of it."}, "notes": ["The values leave out spin–orbit coupling.", "The remaining notes are on the crystal's structure and ground state.", "A real form can lie above another if it is made at high pressure or temperature. DFT can also misrank two forms, as r²SCAN puts rutile above anatase, and hcp Co above bcc.", "The gap in r²SCAN is typically 20 to 30% too narrow, by our tests."], "caution": "The crystal's structure or ground state is in some doubt; see the notes after the results.", "structure": {"cell": {"a": 5.621, "c": 8.191}, "sites": [["Sr", "4b", 0, 0.5, 0.25], ["Ta", "4c", 0, 0, 0], ["O", "8h", 0.2026, 0.7026, 0], ["N", "4a", 0, 0, 0.25]], "relaxed_in": "r²SCAN", "starting_structure": "a calculated one from the Materials Project"}, "values": {"conductivity_W_per_m_K": null}, "ground_state": {"method": "r²SCAN", "program": "our DFT code", "energy_above_hull_meV_per_atom": 48, "magnetic_order": "none"}, "notes_on_the_results": {"notes": ["No conductivity was calculated, since the Boltzmann equation needs every phonon to be real.", "There are imaginary modes at 3 of the 4 wavevectors that were calculated. The lowest calculated mode is 256i cm⁻¹ at Γ. It has 37% of its kinetic energy on O, 35% on N and 26% on Ta, and moves the atoms mostly along c. N moves furthest. So the crystal would distort at 0 K.", "The remaining notes are on the crystal's structure and ground state.", "The crystal lies 48 meV per atom above another structure of this formula, one from the Materials Project in space group Pmc2_1."]}, "run_times": {"this_property": ["Our DFT code, r²SCAN single point, 9 runs (10 atoms, 6×6×6 k-mesh): 9 to 29 s each on 4 vCPUs (AMD EPYC), summing to 3.6 min.", "Our DFT code, r²SCAN single point, 17 runs (20 atoms, 108 k-points): 14 to 19 s each on 16 vCPUs (AMD EPYC), summing to 4.5 min.", "Our DFT code, r²SCAN DFPT permittivity and Born charges with their ground state (10 atoms, 200 k-points, 8×8×8 k-mesh for the density and further k-points of its own for the field's response): 27 s on 16 vCPUs (AMD EPYC).", "phonopy, phonon spectrum and thermal properties from given force constants (10 atoms): 3 s on 4 vCPUs (AMD EPYC).", "phonopy, phonon density of states from given force constants (10 atoms): 2 s on 4 vCPUs (AMD EPYC).", "Together these used 94 vCPU-minutes."]}}